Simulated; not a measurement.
{"formula": "CdTh(AsO4)2", "space_group": "I-4m2", "property": "electric field gradients and quadrupole couplings", "method": {"name": "r²SCAN", "program": "dft", "known_error": "In our tests on 74 crystals, 83 quadrupole couplings of various elements lay typically 10% from the measured ones, and within 25% four times in five, though small ones can be far off."}, "notes": ["The gradients are for atoms at rest. Vzz is the tensor's principal value of largest size. A coupling is the size of eQVzz/h, for the isotope's tabulated quadrupole moment Q (Stone, IAEA, INDC(NDS)-0833, 2021). A site's number counts its element's sites in the structure's order.", "Spin–orbit coupling is left out, which can move the gradients at and beside Th. In our tests it moved some heavy elements' by next to nothing, and Bi's in Bi₂Se₃ by over half.", "We haven't compared a gradient at Th with measurement, so the known error doesn't cover it.", "The remaining notes are on the crystal's structure and ground state.", "The gap in r²SCAN is typically 20 to 30% too narrow, by our tests."], "caution": "The crystal's structure or ground state is in some doubt; see the notes after the results.", "structure": {"cell": {"a": 7.178, "c": 6.433}, "sites": [["Cd", "2a", 0, 0, 0], ["Th", "2c", 0, 0.5, 0.25], ["As", "2b", 0, 0, 0.5], ["As", "2d", 0, 0.5, 0.75], ["O", "8i", 0.1815, 0, 0.666], ["O", "8i", 0.3204, 0, 0.0788]], "relaxed_in": "r²SCAN", "starting_structure": "a calculated one from the Alexandria database"}, "values": {"sites": {"Cd": {"Vzz_1e21_V_per_m2": 0.63, "asymmetry": 0.0}, "Th": {"Vzz_1e21_V_per_m2": -12.5, "asymmetry": 0.0, "isotope": "229Th", "quadrupole_coupling_size_MHz": 936, "highest_NQR_line_MHz": 281}, "As1": {"Vzz_1e21_V_per_m2": -2.65, "asymmetry": 0.0, "Vzz_axis": "along c", "isotope": "75As", "quadrupole_coupling_size_MHz": 19.9, "highest_NQR_line_MHz": 9.95}, "As2": {"Vzz_1e21_V_per_m2": -3.91, "asymmetry": 0.0, "Vzz_axis": "along c", "isotope": "75As", "quadrupole_coupling_size_MHz": 29.4, "highest_NQR_line_MHz": 14.7}, "O1": {"Vzz_1e21_V_per_m2": 12.8, "asymmetry": 0.14, "isotope": "17O", "quadrupole_coupling_size_MHz": 7.9, "highest_NQR_line_MHz": 2.36}, "O2": {"Vzz_1e21_V_per_m2": 13.1, "asymmetry": 0.16, "isotope": "17O", "quadrupole_coupling_size_MHz": 8.11, "highest_NQR_line_MHz": 2.42}}}, "ground_state": {"method": "r²SCAN", "program": "dft", "energy_above_hull_meV_per_atom": 6, "magnetic_order": "none"}, "notes_on_the_results": {"notes": ["By Löwdin's projections, As1's p orbital along the axis of Vzz holds 0.67 electrons, and the two across it 0.66 each on average; As2's p orbital along the axis of Vzz holds 0.65 electrons, and the two across it 0.67 each on average. These counts move charge from anions to cations, so they compare only between sites with like neighbours, and to about 0.03 electron. In our tests an imbalance of under 0.2 electron followed the gradient poorly.", "The remaining notes are on the crystal's structure and ground state.", "The crystal lies 6 meV per atom above another structure of this formula, one from our own calculations in space group I-4."]}, "run_times": {"this_property": ["r²SCAN single point with electric field gradients (12 atoms, 6×6×6 k-mesh): 15 s on 4 vCPUs (Intel Xeon).", "r²SCAN single point (12 atoms, 6×6×6 k-mesh): 12 s on 4 vCPUs (AMD EPYC).", "Together these used 1.8 vCPU-minutes."]}}